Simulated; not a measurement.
{"formula": "AgB3O5", "space_group": "Pna2_1", "property": "band gap under pressure", "method": {"name": "r²SCAN, from cells of slightly less and more volume with the shape and atoms relaxed, at 0 K", "program": "dft", "known_error": "In our tests of r²SCAN on nine mostly stiff crystals without moments, the gap's dE/d ln V was on average 1.0 eV from the measured one and its dE/dP 7 meV per GPa, though a soft crystal's error per GPa can be many times that."}, "notes": ["The remaining notes are on the crystal's structure and ground state.", "r²SCAN puts Cu's and Ag's filled d levels too high, so such a compound's gap is typically 0.8 to 1.5 eV too narrow, and can close."], "values": {"gap_slope_with_pressure_meV_per_GPa": 15.5, "gap_slope_with_log_volume_eV": -1.97, "least_direct_gap_slope_with_log_volume_eV": -3.78, "hydrostatic_bulk_modulus_GPa": 127}, "structure": {"cell": {"a": 10.349, "b": 8.317, "c": 3.874}, "sites": [["Ag", "4a", 0.0776, 0.0877, 0], ["B", "4a", 0.028, 0.3981, 0.4226], ["B", "4a", 0.1636, 0.7447, 0.1554], ["B", "4a", 0.1861, 0.4584, 0.9647], ["O", "4a", 0.035, 0.7448, 0.0617], ["O", "4a", 0.0727, 0.5072, 0.7214], ["O", "4a", 0.1324, 0.3518, 0.2137], ["O", "4a", 0.2058, 0.8882, 0.2849], ["O", "4a", 0.2352, 0.6095, 0.1166]], "relaxed_in": "r²SCAN", "starting_structure": "a calculated one from the Materials Project"}, "ground_state": {"method": "r²SCAN", "program": "dft", "energy_above_hull_meV_per_atom": 7, "band_gap_eV": 2.71, "magnetic_order": "none"}, "notes_on_the_results": {"notes": ["With 2% less and more volume (steps of 0.02 in ln V), and the shape and atoms relaxed, the pressure changes by +2.67 and −2.40 GPa, which is a bulk modulus of 127 GPa. Each 1% of volume changes a by 0.39%, b by 0.15% and c by 0.46%.", "The r²SCAN gap changes by +42 meV when squeezed and by −37 meV when stretched, so dE/d ln V is −1.97 eV and dE/dP is 15.5 meV per GPa.", "The least direct gap changes by +78 meV when squeezed and by −73 meV when stretched, so its dE/d ln V is −3.78 eV and its dE/dP is 29.8 meV per GPa.", "The remaining notes are on the crystal's structure and ground state.", "The crystal lies 7 meV per atom above another structure of this formula, one built by analogy with a form of LiB₃O₅, in space group Pna2_1 too but 11% larger in volume."]}, "run_times": {"this_property": ["r²SCAN relaxation in a fixed cell, 6 runs (36 atoms, 120 k-points): from 25 s (2 steps) to 58 s (5 steps) on 16 vCPUs (AMD EPYC), summing to 4.2 min.", "r²SCAN single point with band energies, 3 runs (36 atoms, 36 k-points, bands at 41 k-points): 21 to 26 s each on 16 vCPUs (AMD EPYC), summing to 72 s.", "Together these used 86 vCPU-minutes."]}}